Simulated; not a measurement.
{"material": "amorphous Ti₅₁Hf₂₆Nb₁₈Al₅", "nominal_atomic_percent": {"Al": 5.0, "Hf": 26.0, "Nb": 18.0, "Ti": 51.0}, "how_its_cells_were_made": "The learned potential PET-MAD-S 1.6 cooled 6 melts of about 100 atoms (starting temperature 2300 to 2600 K) at 28 to 250 K/ps, with its pressure corrected to DFT's, to 45% of their starting temperature, and then to 300 K in a few ps. VASP, in r²SCAN at one k-point, without spin, then relaxed each glass's atoms and volume at 0 K. So fast a quench leaves more disorder than a real glass has, and the composition may really crystallise or unmix.", "cell": "Number 5 of 6. One cell's values scatter about the glass's.", "atoms_in_the_cell": {"Al": 5, "Hf": 25, "Nb": 17, "Ti": 49}, "structure": {"method": "A learned potential's quench, relaxed in r²SCAN by VASP.", "cubic_cell_side_angstrom": 12.161, "positions_angstrom": {"Al": [[5.86, 5.39, 9.7], [7.45, 1.72, 3.33], [5.44, 4.86, 1.43], [0.4, 10.7, 9.32], [7.2, 3.46, 11.63]], "Hf": [[11.62, 8.47, 10.92], [11.97, 3.9, 2.19], [6.29, 2.45, 5.84], [9.03, 0.36, 5.24], [4.66, 0.61, 7.34], [10.22, 11.63, 8.06], [7.56, 6.28, 12.16], [2.65, 2.59, 5.91], [10.27, 5.38, 7.13], [5.51, 2.01, 1.32], [4.39, 11.55, 12.06], [1.97, 9.94, 11.7], [5.99, 10.76, 9.31], [8.94, 1.45, 10.14], [9.54, 2.5, 7.43], [2.57, 11.58, 2.21], [6.07, 7.61, 2.42], [0.05, 7.29, 5.74], [9.02, 9.03, 0.71], [6.48, 4.92, 4.05], [8.97, 1.41, 0.94], [6.52, 11.33, 2.18], [1.81, 8.26, 8.47], [4.69, 7.25, 7.88], [0.64, 10.19, 6.47]], "Nb": [[6.49, 2.81, 8.75], [4.35, 4.96, 5.83], [11.76, 1.35, 9.41], [8.13, 7.28, 8.02], [4.45, 1.01, 3.83], [11.85, 2.27, 12.08], [8.66, 7.18, 5.45], [4.12, 8.76, 10.34], [12.05, 9.49, 1.38], [9.73, 6.74, 10.47], [10.64, 6.69, 1.12], [2.67, 11.71, 5.2], [0.81, 6.71, 2.7], [9.95, 9.93, 5.84], [12.02, 0.99, 6.01], [2.51, 4.82, 1.03], [3.49, 1.33, 10.0]], "Ti": [[4.36, 3.72, 11.24], [1.68, 3.29, 10.2], [0.01, 6.16, 9.16], [2.09, 5.55, 7.22], [8.49, 4.7, 9.43], [3.0, 7.74, 5.48], [10.88, 8.56, 8.08], [11.79, 3.6, 5.22], [10.58, 1.73, 3.4], [4.54, 9.82, 3.82], [8.32, 4.06, 2.06], [7.87, 9.44, 4.06], [3.53, 8.81, 1.5], [11.98, 0.18, 1.56], [7.09, 4.98, 7.0], [10.67, 11.39, 11.41], [3.7, 6.46, 3.04], [6.69, 8.02, 9.97], [10.63, 5.66, 3.94], [10.65, 8.54, 3.47], [6.07, 1.17, 10.73], [9.73, 4.24, 12.15], [7.49, 9.64, 7.03], [8.55, 6.78, 2.77], [3.15, 10.89, 9.1], [7.52, 0.37, 7.65], [2.51, 2.06, 0.72], [8.91, 3.67, 4.83], [4.36, 9.87, 6.73], [1.58, 9.25, 3.62], [11.83, 11.3, 3.98], [6.28, 11.52, 5.17], [9.55, 11.26, 2.57], [4.61, 6.78, 11.97], [10.97, 3.8, 9.7], [1.28, 0.31, 11.27], [0.38, 3.36, 7.6], [1.72, 7.23, 0.04], [8.86, 9.64, 9.78], [1.86, 5.07, 4.49], [0.14, 5.14, 11.74], [3.68, 3.53, 3.17], [7.74, 11.39, 11.68], [2.79, 5.85, 9.94], [5.92, 7.76, 5.37], [3.92, 3.7, 8.4], [1.75, 0.63, 7.87], [1.33, 1.72, 3.52], [6.1, 9.22, 0.11]]}}, "density": {"method": "The volume that VASP's r²SCAN gave after the learned potential's quench.", "known_error": "Against 31 measured amorphous metals it was 3% high on average, and its root-mean-square error in a change was 9%.", "g_per_cm3": 7.87}, "resistivity": {"method": "Calculated by the Kubo–Greenwood formula, in r²SCAN without spin, by our plane-wave PAW DFT code, at 500 eV on a shifted 3×3×3 mesh. The formula's delta function is broadened to a half-width of 0.1 eV at 1/e of its height. The conductivity is averaged over the axes. The structure is VASP's relaxed one, with no thermal motion, so the temperature enters only by the Fermi function. Spin–orbit coupling, localisation beyond the cell, and a real sample's impurities, voids and surfaces are left out.", "known_error": "It narrowly missed our bar on 93 measured amorphous metals with under 40% of Mn, Fe and Co. It was about 10% low on average, and the root-mean-square error of the logarithm was 26% (32% among films), against 53% for one constant. By a split made afterwards, the 71 that are based on transition metals give 21% against 28%, with 83% of clearly different pairs in the right order, where our bar is 85%. All ten that measure over 300 µΩ cm came out at 0.4 to 0.7 of that. Only one of the 93 held nitrogen, and none was a boride or phosphide of an early transition metal.", "cautions": ["Some of these results are doubtful; see the notes after them."], "at_300_k_microohm_cm": 175.0, "at_other_broadenings_microohm_cm": {"0.05 eV": 181.0, "0.2 eV": 168.0, "0.4 eV": 157.0}, "notes_on_the_results": {"cautions": ["In this cell, Bragg reflections are stronger than in most of our glasses, and such partial order can lower the resistivity.", "In this cell, the program found no broadening at which the conductivity is level at 300 K.", "Among the checked alloys that were calculated at 100 to 200 µΩ cm, one constant did as well as this method (22%), so a small difference from another such alloy may not be real."]}}, "density_of_states": {"method": "Our sums over the same levels, in r²SCAN without spin, by our plane-wave PAW DFT code, each broadened by exp(−x²/s²) with s = 0.15 eV, and counting both spins.", "known_error": "It wasn't checked against measurements. A measured Sommerfeld coefficient is larger than the bare one, by the electrons' coupling to vibrations and spins.", "at_the_fermi_level_per_ev_and_atom": 1.1}, "run_times": ["r²SCAN ground state and Kubo–Greenwood sums in our DFT code (96 atoms): 392 s on 16 vCPUs (AMD EPYC)."]}